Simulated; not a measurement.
{"formula": "Mg3Al2Si3O12", "space_group": "Ia-3d", "property": "relaxed structure and formation energy", "method": {"name": "r²SCAN", "program": "dft", "known_error": "On oxides and halides in our tests, it missed measured formation enthalpies by 0.07 eV per atom and volumes by 1% on average. Its competing phases and elements may have used any of our builds. Put on one zero, their energies agreed within 0.13 meV per atom in nine of ten, but about one magnetic run in fifty ended in another state."}, "notes": ["A learned potential took the relaxation's first steps, and DFT finished it. No distortion of lower symmetry was looked for, except any that an order of spins or orbitals brings, so the crystal may be unstable against one.", "The hull is built from a list of measured and predicted phases of these elements, in the same method. Most of those were relaxed by a learned potential and then loosely by DFT, which in a few left the potential's cell as it was.", "The formation energy is relative to hcp Mg, fcc Al, diamond Si and O₂ molecules.", "Our list of phases has no other structure of this formula, so none was compared.", "The gap in r²SCAN is typically 20 to 30% too narrow, by our tests."], "values": {"formation_energy_eV_per_atom": -3.112, "energy_above_hull_meV_per_atom": 17, "cohesive_energy_eV_per_atom": 6.13, "band_gap_eV": 6.04, "gap_is_direct": false, "least_direct_gap_eV": 6.09, "density_g_per_cm3": 3.57, "volume_Å3_per_atom": 9.38, "magnetic_order": "none", "dimensions_of_bonding": 3, "is_polar": false, "nearest_neighbours_Å": {"Si–O": 1.63, "Al–O": 1.89, "Mg–O": 2.2}, "neighbours": {"Mg": "8 O (4 at 2.20 and 4 at 2.34 Å)", "Al": "6 O at 1.89 Å [AlO₆ octahedron]", "Si": "4 O at 1.63 Å [SiO₄ tetrahedron, angles 100 to 115°]", "O": "1 Si at 1.63 Å, 1 Al at 1.89 Å (Si–O–Al 131°) and 2 Mg at 2.20 and 2.34 Å"}, "shortest_distances_of_other_pairs_Å": {"Mg–Si": 2.86, "Mg–Al": 3.2, "Al–Si": 3.2, "Mg–Mg": 3.51, "Si–Si": 3.51}, "lowest_mixture_of_other_formulas": [{"formula": "MgSiO3", "space_group": "P2_1/c", "share_of_atoms": 0.625, "formation_energy_eV_per_atom": -3.069, "structure_is_from": "the Materials Project"}, {"formula": "Al2SiO5", "space_group": "P-1", "share_of_atoms": 0.2, "formation_energy_eV_per_atom": -3.207, "structure_is_from": "the Materials Project"}, {"formula": "MgAl2O4", "space_group": "Fd-3m", "share_of_atoms": 0.175, "formation_energy_eV_per_atom": -3.254, "structure_is_from": "the Materials Project"}], "energy_above_that_mixture_meV_per_atom": 17}, "measured": ["Measured at 300 K: a = 11.454 Å (Pavese et al., American Mineralogist 80, 457, 1995; COD 9001685). The relaxed volume is 0.1% smaller. In the measured cell, the relaxed fractional coordinates put every atom within 0.01 Å of its measured place.", "The measured bulk modulus is 172.8 GPa, by Brillouin spectroscopy, on a single crystal (O'Neill et al., Physics and Chemistry of Minerals, 1991).", "The measured isotropic shear modulus is 92 GPa, by Brillouin spectroscopy, on a single crystal (O'Neill et al., Physics and Chemistry of Minerals, 1991).", "The measured isotropic Poisson's ratio is 0.274, from the bulk and shear moduli (assessed by Schmitt, Treatise on Geophysics, 2015).", "The measured longitudinal speed of sound is 9.1 km/s, from the bulk and shear moduli (assessed by Schmitt, Treatise on Geophysics, 2015).", "The measured transverse speed of sound is 5.08 km/s, from the shear modulus (assessed by Schmitt, Treatise on Geophysics, 2015).", "The measured Debye temperature is 789 K, from the elastic constants, on a single crystal (assessed by Robie, USGS Open-File Report 88-663, 1988).", "The measured heat capacity is 16.29 J/(K·mol of atoms), at 298 K (assessed by Robie and Hemingway, U.S. Geological Survey Bulletin 2131, 1995).", "The measured standard entropy is 13.31 J/(K·mol of atoms), at 298 K (assessed by Robie and Hemingway, U.S. Geological Survey Bulletin 2131, 1995).", "The measured linear thermal expansion is 7.52 × 10⁻⁶/K, at 298 K, from volume and elasticity data (assessed by Angel et al., Contributions to Mineralogy and Petrology, 2022).", "The measured thermal conductivity of the lattice is about 4.4 W/(m K), at room temperature, by time-domain thermoreflectance, on a single crystal (Hung et al., 2024).", "The measured refractive index is 1.714, for sodium light, at 298 K, by matching an immersion liquid, on synthetic crystals (Skinner, 1956).", "The measured elastic constants are C₁₁ = 296.2 GPa, C₁₂ = 111.1 GPa and C₄₄ = 91.6 GPa, by Brillouin spectroscopy, on a single crystal (O'Neill et al., Physics and Chemistry of Minerals, 1991).", "Measured: band gap 8.7 eV (pyrope, 300 K, normal-incidence specular reflectance).", "Measured: density 3.564 g/cm³ (pyrope (garnet), 296 K, X-ray diffraction).", "Measured: density 3.5 g/cm³ (pyrope (garnet)).", "Measured: density 3.58 g/cm³ (pyrope, garnet).", "Measured: formation enthalpy -6286.5 kJ/mol, or -3.2578 eV/atom (pyrope, 298 K, assessed for consistency with phase equilibria).", "Measured: formation enthalpy -6290.8 kJ/mol (pyrope, 298 K, calorimetric).", "Measured: formation enthalpy -6286.5 kJ/mol (pyrope, 298 K, assessed for consistency with phase equilibria).", "Measured: volume 9.40 Å³/atom (diffraction).", "Measured: volume 9.40 Å³/atom (298 K, diffraction).", "Measured: volume 9.39 Å³/atom (300 K, diffraction)."], "structure": {"cell": {"a": 11.449}, "sites": [["Mg", "24c", 0.125, 0, 0.25], ["Al", "16a", 0, 0, 0], ["Si", "24d", 0.375, 0, 0.25], ["O", "96h", 0.033, 0.5506, 0.3467]], "relaxed_in": "r²SCAN", "before_relaxation": {"source": "a measured one from the Crystallography Open Database", "space_group": "Ia-3d", "cell": {"a": 11.454}, "sites": [["Mg", "24c", 0.125, 0, 0.25], ["Al", "16a", 0, 0, 0], ["Si", "24d", 0.375, 0, 0.25], ["O", "96h", 0.0329, 0.5503, 0.3467]]}}, "notes_on_the_results": {"notes": ["Through its 8 O, Mg shares edges with 4 Mg, 4 Al and 2 Si, and corners with 4 Si. Through its 6 O, Al shares edges with 6 Mg, and corners with 6 Si. Through its 4 O, Si shares edges with 2 Mg, and corners with 4 Mg and 4 Al.", "The relaxed crystal is itself among the listed phases, one from the Materials Project, and the Materials Project or the COD lists a sample in its space group.", "No moments survive from a start with parallel spins.", "The band gap is indirect, from H to Γ. The least direct gap lies at Γ."]}, "run_times": {"relaxation_and_ground_state": ["The learned potential PET-MAD, first guess at the structure, which DFT may not use (80 atoms): 13 s on 4 vCPUs (Intel Xeon).", "r²SCAN single point, 2 runs (80 atoms): 9 s (4×4×4 k-mesh) and 10 s (3×3×3 k-mesh, spin-polarised) on 16 vCPUs (AMD EPYC).", "r²SCAN relaxation (80 atoms, 3×3×3 k-mesh, 5 steps): 9 s on 16 vCPUs (AMD EPYC).", "r²SCAN single point with band energies, 3 runs (80 atoms, 3×3×3 k-mesh): from 13 s (bands at 11 k-points) to 23 s (bands at 22 k-points) on 16 vCPUs, summing to 59 s.", "Together these used 24 vCPU-minutes."]}}